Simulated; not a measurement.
{"formula": "TlWOCl4", "space_group": "C2/m", "property": "electric field gradients and quadrupole couplings", "method": {"name": "r²SCAN+U+rVV10 (U = 3 eV on W)", "program": "dft", "known_error": "In our tests on 74 crystals, none a known magnet or with a U, 83 quadrupole couplings lay typically 10% from the measured ones, but small ones can be far off, and in four salts with nearly degenerate d orbitals Fe's Mössbauer splittings were mostly 1.6 to 3 times too large."}, "notes": ["The gradients are for atoms at rest. Vzz is the tensor's principal value of largest size. A coupling is the size of eQVzz/h, for the isotope's tabulated quadrupole moment Q (Stone, IAEA, INDC(NDS)-0833, 2021). A site's number counts its element's sites in the structure's order.", "Spin–orbit coupling is left out, which can move the gradients at and beside Tl and W. In our tests it moved some heavy elements' by next to nothing, and Bi's in Bi₂Se₃ by over half.", "We haven't compared a gradient at Tl and W with measurement, so the known error doesn't cover it.", "The gradients are those of the magnetic state, whose order, uneven filling of the orbitals or slight distortion can give a site a gradient or an asymmetry that the structure's symmetry forbids. Where it makes a site's atoms differ, the largest is given. An NQR line leaves out the hyperfine field of that order, which would split it.", "The remaining notes are on the crystal's structure and ground state.", "The magnetic orders were compared without spin–orbit coupling, which is strong on W, and can change which is lowest.", "r²SCAN+U+rVV10 can choose the wrong magnetic order, or give one to a crystal that really has none.", "A U can give moments to a compound with one d electron that really has none, as it does the metal SrVO₃, and VO₂, whose ions really pair."], "caution": "The crystal's structure or ground state is in some doubt; see the notes after the results.", "values": {"sites": {"Tl": {"Vzz_1e21_V_per_m2": 4.58, "asymmetry": 0.73}, "W": {"Vzz_1e21_V_per_m2": -21.7, "asymmetry": 0.29}, "O": {"Vzz_1e21_V_per_m2": 1.4, "asymmetry": 0.21, "isotope": "17O", "quadrupole_coupling_size_MHz": 0.865, "highest_NQR_line_MHz": 0.257}, "Cl1": {"Vzz_1e21_V_per_m2": 12.3, "asymmetry": 0.25, "Vzz_axis": "towards a neighbouring W", "isotope": "35Cl", "quadrupole_coupling_size_MHz": 24.4, "highest_NQR_line_MHz": 12.3}, "Cl2": {"Vzz_1e21_V_per_m2": 11.9, "asymmetry": 0.29, "Vzz_axis": "towards a neighbouring W", "isotope": "35Cl", "quadrupole_coupling_size_MHz": 23.5, "highest_NQR_line_MHz": 11.9}}}, "structure": {"cell": {"a": 12.139, "b": 3.777, "c": 7.54, "beta": 109.38}, "sites": [["Tl", "2a", 0, 0, 0], ["W", "2d", 0, 0.5, 0.5], ["O", "2c", 0, 0, 0.5], ["Cl", "4i", 0.3501, 0, 0.2004], ["Cl", "4i", 0.3596, 0, 0.6559]], "relaxed_in": "r²SCAN+U+rVV10 (U = 3 eV on W)", "starting_structure": "a calculated one, made by putting other elements into a structure from the Materials Project or the Crystallography Open Database and relaxing it with the learned potential PET-OMat"}, "ground_state": {"method": "r²SCAN+U+rVV10", "program": "dft", "energy_above_hull_meV_per_atom": 0, "magnetic_order": "antiferromagnetic"}, "notes_on_the_results": {"notes": ["By Löwdin's projections, Cl1's p orbital along the axis of Vzz holds 1.66 electrons, and the two across it 1.85 each on average; Cl2's p orbital along the axis of Vzz holds 1.66 electrons, and the two across it 1.84 each on average. These counts move charge from anions to cations, so they compare only between sites with like neighbours, and to about 0.03 electron. In our tests an imbalance of under 0.2 electron followed the gradient poorly.", "The remaining notes are on the crystal's structure and ground state.", "The electrons with a U may settle in several states, and this is the lowest that a search found in this cell.", "The gap in r²SCAN+U+rVV10 may be too narrow, but a U on Mo or W can also open a gap in a crystal that is really a metal."]}, "run_times": {"this_property": ["r²SCAN+U+rVV10 single point with electric field gradients (14 atoms, 120 k-points, spin-polarised): 35 s on 16 vCPUs (Intel Xeon).", "r²SCAN+U+rVV10 single point (14 atoms, 120 k-points, spin-polarised): 19 s on 16 vCPUs (AMD EPYC).", "Together these used 14 vCPU-minutes."]}}